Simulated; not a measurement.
{"formula": "NaGeVS3", "space_group": "P2_1/m", "property": "relaxed structure and formation energy", "method": {"name": "r²SCAN+rVV10", "program": "dft", "known_error": "On layered crystals in our tests, it missed measured formation enthalpies by 0.08 eV per atom and volumes by 1.9% on average. Its competing phases and elements may have used any of our builds. Put on one zero, their energies agreed within 0.13 meV per atom in nine of ten, but about one magnetic run in fifty ended in another state."}, "notes": ["The hull is built from a list of measured and predicted phases of these elements, in the same method. Most of those were relaxed by a learned potential and then loosely by DFT, which in a few left the potential's cell as it was.", "In our tests the cohesive energies of 22 transition metals missed by 0.4 eV per atom on average, and a compound carries its elements' errors in proportion.", "A label such as S1 counts that element's sites, in the structure's order.", "Our list of phases has no other structure of this formula, so none was compared.", "Without a U, the gap in r²SCAN+rVV10 of a compound with moments on an open d shell can be several times too narrow.", "r²SCAN+rVV10 can choose the wrong magnetic order, or give one to a crystal that really has none."], "caution": "Some of these results are doubtful; see the notes after them.", "values": {"formation_energy_eV_per_atom": -1.002, "energy_above_hull_meV_per_atom": 36, "cohesive_energy_eV_per_atom": 4.23, "band_gap_eV": 0.33, "gap_is_direct": false, "least_direct_gap_eV": 0.36, "density_g_per_cm3": 3.36, "volume_Å3_per_atom": 19.98, "magnetic_order": "ferromagnetic", "kind_of_order_is_decided_in_this_method": false, "net_moment_μB_per_formula_unit": 2.0, "dimensions_of_bonding": 2, "is_polar": false, "nearest_neighbours_Å": {"Ge–S": 2.34, "V–S": 2.34, "Na–S": 2.75}, "neighbours": {"Na": "6 S at 2.75 to 3.04 Å [NaS₆ octahedron, uneven bonds, angles 72 to 117°]", "Ge": "3 S (1 at 2.34 and 2 at 2.40 Å) [GeS₃ trigonal pyramid]", "V": "6 S at 2.34 to 2.53 Å and 2 V at 3.14 Å [VS₆ octahedron, angles 83 to 98°]", "S1": "3 V (1 at 2.34 and 2 at 2.45 Å) and 3 Na (2 at 2.87 and 1 at 3.04 Å)", "S2": "1 Ge at 2.34 Å, 2 V at 2.48 Å and 2 Na at 2.75 Å", "S3": "2 Ge at 2.40 Å, 1 V at 2.53 Å and 1 Na at 2.78 Å"}, "shortest_distances_of_other_pairs_Å": {"Ge–Ge": 2.97, "Na–V": 3.39, "Ge–V": 3.56, "Na–Na": 3.61, "Na–Ge": 3.96}, "lowest_mixture_of_other_formulas": [{"formula": "V3S4", "space_group": "C2/m", "share_of_atoms": 0.389, "formation_energy_eV_per_atom": -1.323, "structure_is_from": "the Materials Project"}, {"formula": "Na4Ge2S5", "space_group": "P-1", "share_of_atoms": 0.306, "formation_energy_eV_per_atom": -1.046, "structure_is_by_analogy": true}, {"formula": "Na2Ge2S5", "space_group": "Pna2_1", "share_of_atoms": 0.25, "formation_energy_eV_per_atom": -0.816, "structure_is_by_analogy": true}, {"formula": "Ge", "share_of_atoms": 0.056}], "energy_above_that_mixture_meV_per_atom": 36}, "structure": {"cell": {"a": 6.703, "b": 3.606, "c": 10.211, "beta": 103.73}, "sites": [["Na", "2e", 0.061, 0.25, 0.1805], ["Ge", "2e", 0.3717, 0.25, 0.5619], ["V", "2e", 0.5432, 0.25, 0.1297], ["S", "2e", 0.2613, 0.25, 0.9432], ["S", "2e", 0.6204, 0.25, 0.7657], ["S", "2e", 0.8006, 0.25, 0.3554]], "relaxed_in": "r²SCAN+rVV10", "before_relaxation": {"source": "a calculated one from the Open Quantum Materials Database", "space_group": "P2_1/m", "cell": {"a": 6.945, "b": 3.633, "c": 10.36, "beta": 106.18}, "sites": [["Na", "2e", 0.0475, 0.25, 0.1981], ["Ge", "2e", 0.3922, 0.25, 0.5658], ["V", "2e", 0.5308, 0.25, 0.1287], ["S", "2e", 0.2727, 0.25, 0.9289], ["S", "2e", 0.6363, 0.25, 0.776], ["S", "2e", 0.7782, 0.25, 0.3588]]}}, "notes_on_the_results": {"notes": ["DFT reaches this structure both by itself and after a learned potential has taken the relaxation's first steps. No distortion of lower symmetry was looked for, except any that an order of spins or orbitals brings, so the crystal may be unstable against one.", "Through its 6 S, Na shares faces with 2 V, edges with 4 Na, and corners with 4 Ge and 8 V. Through its 3 S, Ge shares edges with 2 V, and corners with 4 Na and 2 Ge (Ge–S–Ge 97°). Through its 6 S, V shares faces with 2 Na, edges with 2 Ge and 4 V, and corners with 8 Na.", "The strongest bonds, judged by their lengths, form layers, and the shortest contact between those is Ge–Ge at 2.97 Å.", "The formation energy is relative to bcc Na, diamond Ge, bcc V and orthorhombic S₈.", "The Na₂Ge₂S₅ in the mixture lies 11 meV per atom below a measured form, which is in space group Cmcm (COD 1538474).", "The magnetic order is undecided, since the lowest states are too close to rank with confidence.", "The gap depends on the order: in r²SCAN+rVV10 and on the same k-points, another state, with opposed spins and no net moment, has a gap that is 0.07 eV wider.", "The band gap is indirect, from a point near k = (0, 0.1, 0) to the zone-boundary point k = (0, 0, 0.5). Both edges of the gap belong to the majority spin. The least direct gap within one spin lies at a point near k = (0, 0.1, 0). Here k is in the reciprocal axes of the conventional cell."]}, "run_times": {"relaxation_and_ground_state": ["The learned potential PET-OMat, first guess at the structure, which DFT may not use (12 atoms): 12 s on 4 vCPUs (AMD EPYC).", "r²SCAN+rVV10 single point, 8 runs (12 atoms): from 9 s (48 k-points, light settings) to 26 s (48 k-points, spin-polarised, light settings) on 4 vCPUs (Intel Xeon), summing to 2.3 min.", "r²SCAN+rVV10 single point, 12 runs (spin-polarised): from 7 s (24 atoms, 24 k-points, light settings) to 28 s (24 atoms, 84 k-points) on 16 vCPUs (Intel Xeon), summing to 2.6 min.", "r²SCAN+rVV10 relaxation, 9 runs (spin-polarised): from 17 s (12 atoms, 48 k-points, 7 steps) to 96 s (24 atoms, 48 k-points, 18 steps) on 16 vCPUs (Intel Xeon), summing to 5.3 min.", "r²SCAN+rVV10 single point with band energies, 2 runs (12 atoms, 160 k-points, spin-polarised): 20 s (bands at 38 k-points) and 26 s (bands at 168 k-points) on 16 vCPUs (Intel Xeon).", "Together these used 2.5 vCPU-hours."]}}